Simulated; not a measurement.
{"material": "amorphous SiO₂/largely crystalline HfO₂ with an oxide layer of 75% Dy and 25% Sm", "family": "dipole layers between amorphous silica and largely crystalline hafnia", "design": {"dopant": "Dy", "codopant": "Sm", "share": 25}, "added_cations_1e14_per_cm2": {"Dy": 5.44, "Sm": 1.81}, "method": "Learned potentials made this structure. NEP89 quenched the two films, and PET-MAD relaxed them, and then, with every mass set to 25 u, melted the middle of the stack at 5000 K, held it at 3200 K for 4.5 ps, cooled it to 1400 K in 9 ps and then to 100 K, and relaxed it. r²SCAN in our DFT code at 500 eV (PAW, Γ point, dipole correction) then relaxed it for up to 12 steps, towards 0.12 eV/Å. Atoms tagged 0 stayed where the potentials put them, and those tagged 2 moved as one body. The undoped stacks' and crystalline oxides' values were calculated beforehand in our DFT code, with the same PAW files. A threshold shift is the vacuum step of a blank, which is the same stack with a layer of HfO₂, less this stack's. The learned potential is poor for open 4f shells, so it melted Y in place of Dy, and only the DFT relaxation tells the two apart. There Dy is trivalent, with its 4f electrons held in the core, so their levels are left out of the gap. The learned potential is poor for open 4f shells, so it melted Y in place of Sm, and only the DFT relaxation tells the two apart. There Sm is trivalent, with its 4f electrons held in the core, so their levels are left out of the gap.", "check_against_measurements": "This method missed its check: for six elements, differences between mean shifts were 0.32 V off, where 0.25 was allowed and predicting no change gives 0.44. That supports a large change's direction, and not its size. The other quantities are unchecked. Measured with Dy alone, in other stacks: about −0.25 V from a 1 nm cap, of which an unknown share reached the interface (Van Elshocht et al., Journal of Vacuum Science and Technology B 27, 209, 2009). No measured shift was compared for Sm.", "limits": "There is no silicon channel, gate metal or fixed charge, and the layer was put at the interface by hand. The potentials have no explicit long-range electrostatics. PET-MAD's energies favour large dipoles more than r²SCAN's do, so it probably exaggerates differences between layers. The slab's free faces can set its gap. The melt's height is fixed by an assumed volume for each oxide, which the added thickness mostly repeats.", "note": "This is one small glass. Its step scatters from glass to glass by 0.6 to 1.2 V, depending on the layer, so only the mean of many is a prediction. A state's shares are as our DFT code divides it among the atoms, and another division would give other shares.", "caution": "Some of these results are doubtful; see the notes after them.", "zero_of_the_shifts": "The blank only adds HfO₂ to HfO₂, which should shift nothing, yet its vacuum step lies 0.26 ± 0.05 V from that of the stack with no layer, for an unknown cause. So the zero of these shifts is unsure by about that much, and those from the blank were mostly more negative than the measured ones.", "threshold_shift_of_all_cells_V": {"mean": -0.396, "standard_error": 0.062, "cells": 128, "mean_from_the_stack_with_no_layer": -0.131}, "r2SCAN": {"vacuum_step_hafnia_less_silica_eV": -1.011, "slab_gap_eV": 4.117, "highest_filled_state_shares": {"O": 0.96, "Si": 0.0, "Hf": 0.04, "Dy": 0.0, "Sm": 0.0}, "lowest_empty_state_shares": {"O": 0.4, "Si": 0.0, "Hf": 0.57, "Dy": 0.0, "Sm": 0.02}, "threshold_shift_V": -0.279, "largest_force_left_eV_per_angstrom": 0.074, "dopants": {"Dy": {"effective_coordination_number": 4.91, "oxygen_bond_angstrom": 2.24, "share_of_its_oxygens_on_Si": 0.46, "share_of_its_oxygens_on_Hf": 0.54}, "Sm": {"effective_coordination_number": 6.01, "oxygen_bond_angstrom": 2.395, "share_of_its_oxygens_on_Si": 0.15, "share_of_its_oxygens_on_Hf": 0.77}}, "Si_O_Si_bridges": 40, "oxygens_on_one_Si": 15, "O_O_bonds": 0}, "structure_from_the_learned_potentials": {"cell_angstrom": [10.5, 10.5, 29.0], "elements": "O Si O Si O O O Si Si Si Si O O O O O O O Si O O O O O O O O Si Si O O O Si Si Si Si O O O O O Si O Si Si O O Si O O O Si Si Si O O Si O O O O O O O O O O Si Si O O Si O O O Hf Hf O O O O Hf Hf O O Hf O O O Hf Hf O Hf O O O O O O Hf Hf Hf O Hf Hf O O O O O O O O O Hf Hf Hf O O O O Hf Hf O O O Hf O O Hf O Hf Hf O Hf O O O O Hf O O O O O O O O Dy Dy Dy Dy O O O O O O Dy Sm O O Dy Sm", "tags": "00011100100010000111001100100010110000110000111000011111110011111011111012211122112222122111112111222211121111111112222122222211112121212212222211111111111111111111", "positions_angstrom": [[5.39, 8.342, 5.674], [2.246, 3.444, 5.758], [2.34, 6.485, 7.742], [2.066, 8.52, 11.484], [9.122, 5.274, 10.547], [5.419, 2.363, 10.18], [1.194, 2.421, 5.04], [0.856, 8.887, 6.256], [7.756, 4.631, 9.932], [4.861, 2.137, 6.372], [2.404, 6.354, 6.113], [0.125, 1.775, 7.365], [9.586, 9.439, 10.145], [1.341, 10.381, 5.819], [5.27, 7.155, 7.989], [6.27, 3.005, 6.384], [5.158, 4.375, 8.233], [3.278, 3.732, 9.905], [1.567, 1.298, 11.188], [8.395, 3.798, 16.002], [3.773, 2.955, 5.465], [7.704, 4.504, 8.268], [9.308, 9.695, 12.768], [5.834, 6.985, 12.744], [3.962, 6.274, 5.744], [1.108, 8.76, 7.854], [2.448, 8.072, 9.976], [6.443, 4.4, 7.237], [5.823, 9.786, 6.287], [7.312, 9.922, 5.699], [7.425, 0.495, 10.079], [1.628, 7.661, 5.518], [5.435, 6.615, 11.205], [7.399, 7.913, 16.811], [0.986, 2.712, 8.345], [5.941, 8.342, 8.845], [6.418, 5.698, 6.245], [5.719, 9.681, 7.916], [1.234, 10.073, 11.326], [0.582, 7.875, 11.836], [4.353, 1.982, 7.923], [0.433, 1.247, 5.862], [5.031, 0.62, 5.814], [8.786, 10.09, 6.251], [10.224, 9.238, 11.591], [5.357, 8.008, 10.334], [3.135, 8.441, 12.606], [1.553, 7.498, 8.755], [9.752, 8.802, 5.988], [9.444, 0.815, 5.399], [1.853, 4.984, 5.422], [2.986, 4.616, 11.246], [0.143, 5.172, 10.005], [2.137, 0.484, 19.041], [0.356, 1.985, 12.034], [2.984, 1.314, 11.894], [6.818, 1.851, 10.791], [7.821, 3.106, 10.497], [0.121, 3.906, 8.992], [8.699, 10.322, 7.867], [7.528, 8.403, 9.129], [6.548, 5.546, 10.576], [10.091, 2.379, 14.556], [0.338, 6.602, 9.288], [1.474, 1.732, 9.594], [2.088, 3.343, 7.357], [1.335, 4.972, 11.144], [8.274, 9.838, 9.316], [4.519, 3.118, 9.07], [8.037, 9.125, 17.666], [6.749, 1.61, 12.374], [5.295, 6.881, 6.387], [5.438, 2.562, 18.347], [7.753, 0.577, 23.956], [7.425, 9.327, 22.142], [3.058, 5.723, 20.002], [9.728, 5.29, 16.043], [6.316, 7.922, 20.304], [10.194, 0.582, 23.905], [4.896, 9.333, 21.946], [6.38, 7.042, 17.731], [7.34, 2.504, 19.35], [1.063, 4.077, 22.431], [2.502, 4.076, 23.958], [4.944, 7.581, 23.904], [8.899, 5.827, 23.531], [1.098, 4.614, 15.707], [7.753, 4.077, 23.96], [2.176, 2.327, 22.143], [4.332, 2.226, 19.898], [6.251, 3.539, 16.563], [2.568, 5.499, 18.056], [2.304, 3.395, 16.804], [2.612, 1.97, 18.435], [2.503, 0.576, 23.957], [7.52, 1.868, 17.392], [3.464, 7.824, 19.306], [6.226, 0.763, 20.283], [7.425, 2.328, 22.144], [3.648, 5.826, 23.532], [3.648, 9.325, 23.531], [6.313, 4.078, 22.433], [4.66, 10.342, 14.563], [6.798, 5.843, 19.535], [4.824, 9.207, 19.633], [2.175, 9.327, 22.143], [6.331, 3.974, 20.428], [2.522, 2.477, 15.082], [3.968, 5.904, 11.15], [0.96, 4.197, 20.286], [8.872, 1.119, 19.622], [3.473, 3.876, 20.378], [5.304, 9.814, 17.899], [1.017, 0.769, 20.213], [10.428, 2.458, 19.702], [1.062, 0.577, 22.432], [8.899, 2.327, 23.533], [10.194, 4.082, 23.902], [10.148, 2.334, 21.947], [3.458, 7.424, 16.174], [7.754, 7.577, 23.957], [1.063, 7.577, 22.429], [8.898, 9.327, 23.532], [2.503, 7.575, 23.955], [10.147, 9.336, 21.946], [10.147, 5.836, 21.946], [4.579, 6.064, 17.092], [7.186, 4.535, 18.127], [1.151, 7.058, 20.133], [10.142, 5.755, 19.715], [2.175, 5.826, 22.143], [9.245, 1.989, 16.297], [6.313, 7.577, 22.431], [6.009, 5.424, 15.573], [6.312, 0.576, 22.431], [1.656, 9.853, 18.05], [7.426, 5.826, 22.145], [10.194, 7.582, 23.902], [8.582, 6.985, 19.772], [3.648, 2.326, 23.533], [4.898, 2.333, 21.949], [4.943, 4.081, 23.904], [4.944, 0.578, 23.903], [4.897, 5.836, 21.948], [8.515, 6.954, 16.097], [4.184, 4.101, 16.677], [8.326, 0.564, 15.226], [0.212, 2.582, 17.643], [4.444, 8.299, 14.308], [1.779, 7.686, 17.863], [1.06, 3.641, 13.633], [8.825, 1.217, 13.21], [5.789, 2.201, 15.211], [10.47, 6.184, 17.783], [3.489, 0.278, 19.969], [9.452, 5.495, 14.102], [3.102, 3.918, 12.682], [6.548, 8.355, 15.446], [4.213, 1.791, 13.67], [8.277, 9.312, 19.819], [4.859, 5.735, 19.098], [8.971, 3.863, 19.751], [7.427, 6.403, 14.207], [6.283, 0.186, 16.13]]}, "structure_after_r2SCAN": {"cell_angstrom": [10.5, 10.5, 29.0], "elements": "O Si O Si O O O Si Si Si Si O O O O O O O Si O O O O O O O O Si Si O O O Si Si Si Si O O O O O Si O Si Si O O Si O O O Si Si Si O O Si O O O O O O O O O O Si Si O O Si O O O Hf Hf O O O O Hf Hf O O Hf O O O Hf Hf O Hf O O O O O O Hf Hf Hf O Hf Hf O O O O O O O O O Hf Hf Hf O O O O Hf Hf O O O Hf O O Hf O Hf Hf O Hf O O O O Hf O O O O O O O O Dy Dy Dy Dy O O O O O O Dy Sm O O Dy Sm", "tags": "00011100100010000111001100100010110000110000111000011111110011111011111012211122112222122111112111222211121111111112222122222211112121212212222211111111111111111111", "positions_angstrom": [[5.39, 8.342, 5.674], [2.246, 3.444, 5.758], [2.34, 6.485, 7.742], [2.065, 8.571, 11.44], [9.121, 5.279, 10.537], [5.402, 2.4, 10.178], [1.194, 2.421, 5.04], [0.856, 8.887, 6.256], [7.747, 4.653, 9.926], [4.861, 2.137, 6.372], [2.404, 6.354, 6.113], [0.125, 1.775, 7.365], [9.581, 9.466, 10.136], [1.341, 10.381, 5.819], [5.27, 7.155, 7.989], [6.27, 3.005, 6.384], [5.158, 4.375, 8.233], [3.243, 3.753, 9.837], [1.613, 1.325, 11.133], [8.43, 4.081, 15.788], [3.773, 2.955, 5.465], [7.704, 4.504, 8.268], [9.356, 9.812, 12.749], [5.807, 7.079, 12.66], [3.962, 6.274, 5.744], [1.108, 8.76, 7.854], [2.456, 8.082, 9.952], [6.443, 4.4, 7.237], [5.823, 9.786, 6.287], [7.312, 9.922, 5.699], [7.41, 0.523, 10.036], [1.628, 7.661, 5.518], [5.42, 6.669, 11.148], [7.437, 8.14, 16.591], [0.986, 2.712, 8.345], [5.941, 8.342, 8.845], [6.418, 5.698, 6.245], [5.719, 9.681, 7.916], [1.252, 10.116, 11.274], [0.585, 7.933, 11.809], [4.353, 1.982, 7.923], [0.433, 1.247, 5.862], [5.031, 0.62, 5.814], [8.786, 10.09, 6.251], [10.242, 9.305, 11.576], [5.328, 8.077, 10.313], [3.145, 8.5, 12.541], [1.553, 7.498, 8.755], [9.752, 8.802, 5.988], [9.444, 0.815, 5.399], [1.853, 4.984, 5.422], [3.012, 4.667, 11.159], [0.138, 5.18, 9.992], [2.163, 0.763, 18.828], [0.416, 2.04, 11.953], [3.048, 1.357, 11.776], [6.799, 1.864, 10.769], [7.802, 3.134, 10.507], [0.121, 3.906, 8.992], [8.699, 10.322, 7.867], [7.527, 8.404, 9.133], [6.551, 5.603, 10.536], [10.072, 2.678, 14.359], [0.329, 6.606, 9.274], [1.504, 1.718, 9.538], [2.088, 3.343, 7.357], [1.348, 4.996, 11.118], [8.265, 9.846, 9.313], [4.506, 3.124, 9.055], [8.048, 9.404, 17.375], [6.74, 1.61, 12.339], [5.295, 6.881, 6.387], [5.471, 2.823, 18.104], [7.751, 0.881, 23.731], [7.423, 9.631, 21.918], [3.05, 5.965, 19.794], [9.801, 5.536, 15.819], [6.298, 8.186, 20.103], [10.192, 0.886, 23.68], [4.894, 9.638, 21.722], [6.399, 7.312, 17.524], [7.378, 2.837, 19.117], [1.06, 4.381, 22.207], [2.5, 4.38, 23.733], [4.941, 7.886, 23.68], [8.896, 6.131, 23.307], [1.181, 4.886, 15.47], [7.751, 4.381, 23.736], [2.173, 2.631, 21.919], [4.377, 2.483, 19.662], [6.279, 3.81, 16.329], [2.6, 5.75, 17.831], [2.344, 3.674, 16.616], [2.663, 2.226, 18.205], [2.501, 0.88, 23.733], [7.57, 2.176, 17.174], [3.455, 8.058, 19.077], [6.276, 1.073, 20.067], [7.423, 2.633, 21.92], [3.645, 6.131, 23.308], [3.646, 9.63, 23.307], [6.31, 4.383, 22.208], [4.637, 10.541, 14.446], [6.809, 6.127, 19.317], [4.776, 9.432, 19.467], [2.173, 9.631, 21.918], [6.342, 4.259, 20.207], [2.525, 2.679, 14.932], [3.966, 5.959, 11.024], [1.008, 4.531, 20.064], [8.93, 1.48, 19.344], [3.5, 4.121, 20.118], [5.331, 10.051, 17.777], [1.034, 1.081, 19.98], [10.477, 2.795, 19.483], [1.06, 0.881, 22.208], [8.897, 2.632, 23.308], [10.192, 4.387, 23.677], [10.146, 2.638, 21.723], [3.488, 7.677, 16.007], [7.751, 7.881, 23.732], [1.061, 7.882, 22.205], [8.896, 9.631, 23.307], [2.5, 7.88, 23.731], [10.145, 9.64, 21.721], [10.144, 6.14, 21.722], [4.597, 6.303, 16.918], [7.192, 4.805, 17.914], [1.157, 7.362, 19.905], [10.152, 6.078, 19.481], [2.173, 6.13, 21.918], [9.299, 2.272, 16.12], [6.31, 7.881, 22.207], [6.031, 5.697, 15.394], [6.31, 0.881, 22.206], [1.682, 10.128, 17.84], [7.423, 6.13, 21.921], [10.192, 7.886, 23.678], [8.585, 7.277, 19.515], [3.646, 2.63, 23.309], [4.895, 2.637, 21.724], [4.941, 4.385, 23.68], [4.942, 0.883, 23.679], [4.894, 6.14, 21.723], [8.549, 7.162, 15.923], [4.22, 4.353, 16.447], [8.463, 0.786, 15.092], [0.275, 2.94, 17.426], [4.497, 8.487, 14.193], [1.81, 7.95, 17.618], [1.116, 3.833, 13.488], [8.88, 1.371, 13.08], [5.863, 2.474, 14.966], [10.53, 6.463, 17.555], [3.495, 0.546, 19.774], [9.512, 5.763, 13.897], [3.202, 3.99, 12.585], [6.606, 8.557, 15.209], [4.23, 1.967, 13.553], [8.255, 9.672, 19.595], [4.869, 6.012, 18.908], [9.013, 4.192, 19.518], [7.472, 6.607, 14.043], [6.338, 0.425, 15.981]]}, "notes_on_the_results": {"known_limit": "Where our DFT code holds a lanthanide's 4f shell in the core, it uses pslibrary's PAW files with an added f projector. That projector was set by agreement with VASP, so a repeat in VASP isn't wholly independent. "}, "run_times": ["melt and quench of 2 cells with the learned potential PET-MAD, 64 runs (164 atoms): 2,102 to 5,793 s each on 4 vCPUs (AMD EPYC, Intel Xeon).", "r²SCAN relaxation in our DFT code, 128 runs (164 atoms): 162 to 1,256 s each on 16 vCPUs (AMD EPYC, Intel Xeon).", "HSE06 single point in our DFT code, 4 runs (164 atoms): 432 to 1,277 s each on 16 vCPUs (AMD EPYC, Intel Xeon)."]}